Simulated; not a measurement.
{"property": "how strain changes a hop's barrier", "host": "fluorite-type CoSi2", "formula": "CoSi2", "defect": "As on a site of Si paired with a vacancy of Si", "symbol": "As_Si–v_Si", "method": "Plane-wave PAW DFT, in a supercell of 96 sites with 5×5×5 k-points, Methfessel–Paxton smearing of 0.2 eV and the defect's own symmetry, at 0 K and without vibrations, dispersion or spin–orbit coupling. The starts are the lowest form and the highest saddle of the lowest path for long-range travel that a search with elastic bands had found in r²SCAN, without strain and with an older build. That path keeps the vacancy within 3.8 Å of the guest. PBEsol relaxed the atoms to 0.005 eV/Å without strain, and to 0.01 at each strain of the series. The saddle, to twice those forces, came from a minimum-mode search on 2×2×2 k-points that tested its curvature and order once but not its ends, and was mostly followed by relaxations across that mode and our own Newton steps along it. r²SCAN and RPBE each moved the atoms again, without strain. Each method has its own lattice and elastic constants, and its cutoff's middle is 390 eV in PBEsol, 570 eV in r²SCAN and 390 eV in RPBE. Each relaxed cell was searched for lower electronic states of that symmetry. A strained one starts from the unstrained structure and magnetic order, so another form may come lower under strain. Dipoles come from the stress less the perfect supercell's, averaged over the defect's own symmetry.", "known_error": "This kind missed its check against measurements. The main methods missed five measured migration volumes, all small and four of them in metals, by 93% of their mean size on average, and one in its sign. PBEsol came within 15% on average of ten activation volumes of diffusion in Cu, Ag, Au and Al, but those are mostly the vacancy's formation. Five interstitials' anisotropies at rest in bcc metals came within 4% on average, though four were measured only as one range. No compound or saddle's anisotropy was checked. The k-mesh suits the barrier and the migration volume, in which its error mostly cancels, but is coarse for each state's own relaxation volume and dipole. ", "definitions": "Strain and stress are positive in tension. The conventional cell's a lies along x and its b in the plane of x and y, and tensors are listed as xx, yy, zz, yz, xz and xy. The elastic dipole is minus the formation energy's slope in the strain, with the atoms' chemical potentials fixed. The relaxation volume is that energy's slope in the pressure, where 1 Å³ is 6.24 meV/GPa. It's the crystal's change of volume at a fixed number of sites. An atom's listed neighbours are only its nearest, and may leave out bonds that are over about a tenth longer. So these volumes and the series leave out the new site that a vacancy's atom may take elsewhere, which its formation volume and enthalpy would include. The barrier is the saddle's energy over the lowest form's, which needn't lie beside it, and leaves out the defect's formation. The migration dipole is the saddle's less the mean over the lowest form's orientations, and a positive migration volume means that pressure raises the barrier. Under biaxial strain the crystal is a film on the named plane with a free face, and under uniaxial stress a bar along the named direction with free sides, both by linear elasticity. Slopes are for the printed orientation under each equivalent plane or direction. The series takes at each sign the one that lowers the energy most, as if the defect could turn, and does so for the form and the saddle separately, so it gives the easiest copy of this hop, which needn't be enough for long-range travel. The barrier's slopes hold only while a strain splits the lowest form's orientations by less than kT.", "notes": ["Another saddle on the path lay within 0.15 eV of this one, and could become the highest under strain.", "The series changes the barrier by more than the margin at which the search met another form. No such rival was strained, so at the larger strains this needn't be the barrier to travel."], "host_crystal": {"space_group": "Fm-3m", "a_b_c_Å": {"PBEsol": [5.312, 5.312, 5.312], "r²SCAN": [5.315, 5.315, 5.315], "RPBE": [5.391, 5.391, 5.391]}, "volume_per_atom_Å3": {"PBEsol": 12.49, "r²SCAN": 12.51, "RPBE": 13.05}, "bulk_modulus_GPa": {"PBEsol": 194, "r²SCAN": 197, "RPBE": 171}, "elastic_constants_in_PBEsol_GPa": {"C11": 263, "C12": 160, "C44": 96}}, "lowest_form": {"structure_in_PBEsol": {"point_group_within_0.04_Å": "mm2", "in_words": "One As has 4 Co at 2.29 to 2.32 Å, and lies on a site of Si, which in the perfect crystal has 4 neighbours at a mean 2.30 Å. A site of Si, which in the perfect crystal has 4 neighbours at a mean 2.30 Å, is empty, with 4 Co at 2.16 to 2.22 Å from its middle.", "nearest_atoms_Å": ["As 0.00 0.00 -1.31", "Co 1.25 1.25 2.55", "Co -1.25 -1.25 2.55", "Co -1.30 1.30 0.06", "Co 1.30 -1.30 0.06", "Co -1.33 -1.33 -2.67", "Co 1.33 1.33 -2.67"]}, "Bader_charges_and_volumes_in_PBEsol": "As -0.16 e and 16.5 Å³; the perfect host's Co -1.17 e and 13.5 Å³; the perfect host's Si +0.58 e and 12.0 Å³", "elastic_dipole_eV": {"PBEsol": [-2.0, -2.0, -3.5, 0.0, 0.0, -1.6], "r²SCAN": [-1.7, -1.7, -3.3, 0.0, 0.0, -1.7], "RPBE": [-0.6, -0.6, -2.2, 0.0, 0.0, -1.6]}, "relaxation_volume_Å3": {"PBEsol": -2.1, "r²SCAN": -1.8, "RPBE": -1.1}}, "saddle": {"structure_in_PBEsol": {"point_group_within_0.04_Å": "mm2", "in_words": "One As lies between the sites, with 2 Co at 2.16 Å. A site of Si, which in the perfect crystal has 4 neighbours at a mean 2.30 Å, is empty, with 1 Co at 2.01 Å, 1 Co at 2.20 Å and 2 Co at 2.50 Å from its middle. A second has the same distances. The host's other largest moves are Co by 0.32 Å and Co by 0.32 Å.", "nearest_atoms_Å": ["As 0.18 0.18 0.00", "Co 1.10 1.10 2.40", "Co 1.10 1.10 -2.40", "Co -1.62 1.37 0.00", "Co 1.37 -1.62 0.00", "Co -1.36 -1.36 -2.60", "Co -1.36 -1.36 2.60"]}, "Bader_charges_and_volumes_in_PBEsol": "As +0.03 e and 17.3 Å³", "elastic_dipole_eV": {"PBEsol": [3.6, 3.6, -4.7, 0.0, 0.0, -9.9], "r²SCAN": [4.9, 4.9, -5.3, 0.0, 0.0, -10.5], "RPBE": [4.8, 4.8, -3.6, 0.0, 0.0, -9.0]}, "relaxation_volume_Å3": {"PBEsol": 0.7, "r²SCAN": 1.2, "RPBE": 1.9}}, "hop": {"largest_moves_between_its_ends": "As by (0.0, 0.0, 2.6) Å", "barrier_eV": {"PBEsol": 1.77, "r²SCAN": 2.03, "RPBE": 1.65}, "migration_dipole_eV": {"PBEsol": [6.2, 6.2, -2.2, 0.0, 0.0, -9.9], "r²SCAN": [7.1, 7.1, -3.0, 0.0, 0.0, -10.5], "RPBE": [6.0, 6.0, -2.5, 0.0, 0.0, -9.0]}, "migration_volume_Å3": {"PBEsol": 2.8, "r²SCAN": 3.0, "RPBE": 3.0}, "slopes_of_the_barrier": {"meV_per_%_of_biaxial_strain": {"(0 0 1)": {"PBEsol": -150, "r²SCAN": -179, "RPBE": -150}, "(0 1 0), (1 0 0)": {"PBEsol": 36, "r²SCAN": 45, "RPBE": 40}}, "meV_per_%_of_strain_under_uniaxial_stress": {"[1 0 0], [0 1 0]": {"PBEsol": -47, "r²SCAN": -56, "RPBE": -46}, "[0 0 1]": {"PBEsol": 69, "r²SCAN": 84, "RPBE": 71}}}, "classical_rates_with_an_assumed_prefactor_of_1e13_per_s": {"at_400_°C": {"log10_of_hops_per_s": {"PBEsol": -0.2, "r²SCAN": -2.2, "RPBE": 0.7}, "factor_at_1_GPa_of_pressure": {"PBEsol": 0.74, "r²SCAN": 0.72, "RPBE": 0.73}, "range_of_the_methods_in_decades": 2.8}}}, "agreement_of_the_methods": "Each of the defect's volumes and slopes has 3 methods. Of the 7 that aren't close to zero, they agree on every sign, and their range is a median 18% of the largest size.", "series_in_PBEsol": {"hydrostatic_pressure": {"volume_change_%": [-1.5, 0.0, 1.5], "pressure_GPa": [3.02, 0.0, -2.81], "lowest_form": {"mean_distance_from_As_to_its_4_nearest_Co_Å": [2.289, 2.303, 2.317], "mean_distance_from_an_empty_site_of_Si_to_its_neighbours_Å": [2.158, 2.188, 2.219]}, "saddle": {"mean_distance_from_As_to_its_2_nearest_Co_Å": [2.15, 2.16, 2.17], "mean_distance_from_an_empty_site_of_Si_to_its_neighbours_Å": [2.278, 2.301, 2.326]}, "barrier_eV": [1.817, 1.766, 1.715]}, "biaxial_strain_on_(0 0 1)_unless_another_is_named": {"strain_%": [-2.0, -1.0, 0.0, 1.0, 2.0], "stress_GPa": [-4.57, -2.27, 0.0, 2.28, 4.63], "volume_change_per_unit_strain": 0.78, "lowest_form": {"plane": ["(0 1 0)", "(0 1 0)", null, "(0 0 1)", "(0 0 1)"], "mean_distance_from_As_to_its_4_nearest_Co_Å": [2.29, 2.296, 2.303, 2.312, 2.321], "mean_distance_from_an_empty_site_of_Si_to_its_neighbours_Å": [2.162, 2.175, 2.188, 2.207, 2.227]}, "saddle": {"plane": ["(0 1 0)", "(0 1 0)", null, "(0 0 1)", "(0 0 1)"], "mean_distance_from_As_to_its_2_nearest_Co_Å": [2.162, 2.162, 2.16, 2.181, 2.202], "mean_distance_from_an_empty_site_of_Si_to_its_neighbours_Å": [2.269, 2.284, 2.301, 2.306, 2.316]}, "barrier_eV": [1.693, 1.735, 1.766, 1.629, 1.482]}, "uniaxial_stress_along_[1 0 0]_unless_another_is_named": {"strain_%": [-1.0, 0.0, 1.0], "stress_GPa": [-1.47, 0.0, 1.36], "volume_change_per_unit_strain": 0.24, "lowest_form": {"direction": ["[0 0 1]", null, "[1 0 0]"], "mean_distance_from_As_to_its_4_nearest_Co_Å": [2.301, 2.303, 2.306], "mean_distance_from_an_empty_site_of_Si_to_its_neighbours_Å": [2.185, 2.188, 2.193]}, "saddle": {"direction": ["[0 0 1]", null, "[1 0 0]"], "mean_distance_from_As_to_its_2_nearest_Co_Å": [2.168, 2.16, 2.166], "mean_distance_from_an_empty_site_of_Si_to_its_neighbours_Å": [2.293, 2.301, 2.303]}, "barrier_eV": [1.706, 1.766, 1.725]}}, "run_times": ["PBEsol relaxation and search for lower states of the perfect supercell, in the DFT code (96 atoms): 67 s on 16 vCPUs (AMD EPYC).", "PBEsol relaxation and search for lower states, in the DFT code (95 atoms): 235 s on 16 vCPUs (AMD EPYC).", "PBEsol relaxations and searches for lower states under strain of the perfect supercell, in the DFT code, 5 runs (96 atoms): 113 to 405 s each on 16 vCPUs (AMD EPYC).", "PBEsol relaxations and searches for lower states under strain, in the DFT code, 3 runs (95 atoms): 535 to 1,205 s each on 16 vCPUs (AMD EPYC).", "PBEsol saddle search, in the DFT code (95 atoms): 188 s on 16 vCPUs (AMD EPYC).", "PBEsol saddle search and search for lower states, in the DFT code (95 atoms): 343 s on 16 vCPUs (AMD EPYC).", "PBEsol saddle searches and searches for lower states under strain, in the DFT code, 3 runs (95 atoms): 523 to 1,552 s each on 16 vCPUs (AMD EPYC).", "r²SCAN relaxation and search for lower states of the perfect supercell, in the DFT code (96 atoms): 124 s on 16 vCPUs (AMD EPYC).", "r²SCAN relaxation and search for lower states, in the DFT code (95 atoms): 1,070 s on 16 vCPUs (AMD EPYC).", "r²SCAN saddle search and search for lower states, in the DFT code (95 atoms): 1,015 s on 16 vCPUs (AMD EPYC).", "RPBE relaxation and search for lower states of the perfect supercell, in the DFT code (96 atoms): 47 s on 16 vCPUs (AMD EPYC).", "RPBE relaxation and search for lower states, in the DFT code (95 atoms): 598 s on 16 vCPUs (AMD EPYC).", "RPBE saddle search and search for lower states, in the DFT code (95 atoms): 320 s on 16 vCPUs (AMD EPYC)."]}